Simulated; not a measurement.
{"formula": "C5H11NO2", "space_group": "Pnma", "property": "spin–orbit splittings at the band edges", "method": {"name": "r²SCAN with spin–orbit coupling", "program": "dft", "known_error": "In our tests on 11 semiconductors with no atom heavier than tellurium, r²SCAN's split-off energies were typically 5% under the measured ones (in Carrier and Wei, arXiv:cond-mat/0403409), while its gaps are usually too narrow, and its spin splittings have had only one test against measurement (Sakano et al., arXiv:1205.3005)."}, "notes": ["The bands, and so the gap, were made self-consistent with spin–orbit coupling, with no atom moved.", "The crystal has an inversion, which with time reversal keeps every level twofold, so no band's spins are split.", "Coordinates of k are in the reciprocal axes of the conventional cell.", "The remaining notes are on the crystal's structure and ground state.", "In a crystal of molecules, the gap in r²SCAN+rVV10 was typically 35 to 45% narrower than by G₀W₀ in our tests."], "caution": "The crystal's structure or ground state is in some doubt; see the notes after the results.", "structure": {"cell": {"a": 14.448, "b": 6.645, "c": 5.904}, "sites": [["C", "4c", 0.0795, 0.25, 0.0447], ["C", "4c", 0.2289, 0.25, 0.8602], ["C", "4c", 0.2934, 0.25, 0.654], ["C", "8d", 0.0961, 0.0661, 0.6921], ["H", "4c", 0.005, 0.25, 0.0146], ["H", "8d", 0.0208, 0.0707, 0.6836], ["H", "8d", 0.101, 0.1149, 0.1349], ["H", "8d", 0.1207, 0.5654, 0.7847], ["H", "8d", 0.1268, 0.071, 0.5245], ["H", "8d", 0.2435, 0.1168, 0.9616], ["O", "4c", 0.2608, 0.25, 0.4576], ["O", "4c", 0.3775, 0.25, 0.7094], ["N", "4c", 0.126, 0.25, 0.8184]], "relaxed_in": "r²SCAN+rVV10", "starting_structure": "a measured one from the Crystallography Open Database"}, "values": {"r²SCAN_gap_without_the_coupling_eV": 5.4, "r²SCAN_gap_with_the_coupling_eV": 5.4, "valence_top_at": "near k = (0, 0.33, 0)", "conduction_bottom_at": "near k = (0, 0.17, 0)", "valence_spin_splitting_meV": 0, "valence_spin_splitting_coefficient_α_eV_Å": 0, "conduction_spin_splitting_meV": 0, "conduction_spin_splitting_coefficient_α_eV_Å": 0}, "ground_state": {"method": "r²SCAN+rVV10", "program": "dft", "energy_above_hull_meV_per_atom": 143, "magnetic_order": "none"}, "notes_on_the_results": {"notes": ["Without the coupling, neither edge is a threefold level that lies clear of the other bands, so no split-off energy is given.", "The remaining notes are on the crystal's structure and ground state.", "Its volume ends 7% smaller than in the measured structure from which it began. The calculation leaves out thermal and zero-point expansion.", "Another structure of this formula, a measured one (COD 2005161) in space group P-1, made of separate C₅H₁₁O₂N molecules whose atoms are bonded differently, lies 78 meV per atom below the crystal."]}, "run_times": {"this_property": ["r²SCAN single point, 2 runs (76 atoms): 13 s (18 k-points) and 23 s (80 k-points) on 16 vCPUs (Intel Xeon).", "r²SCAN single point with band energies, 2 runs (76 atoms, 18 k-points): 9 s (bands at 49 k-points) and 15 s (bands at 15 k-points) on 16 vCPUs.", "r²SCAN+SOC single point with band energies (76 atoms, 18 k-points, with a search for the band edges over many further k-points): 16 s on 16 vCPUs (AMD EPYC).", "Together these used 20 vCPU-minutes."]}}